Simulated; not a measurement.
{"formula": "InGa2N3", "space_group": "Cmc2_1", "property": "point defect", "of": {"defect": "Sn on In's site"}, "method": {"name": "r²SCAN supercell at one k-point, searched from several starting structures in PBEsol, corrected for its size, and set against HSE06's band edges", "program": "VASP 6.6.1, with our DFT code for the band edges and the permittivity, and pydefect 0.10.1 for the correction", "known_error": "Twenty donors' levels were 0.15 eV from measured ones on average, but the seven deeper than 0.1 eV were 0.4 off and the worst 1.4; formation energies were 0.5 eV off for Schottky and Frenkel pairs, nearly all in halides, and a like calculation of neutral oxygen vacancies was 0.8 eV off."}, "notes": ["Charges from +1 to −1 were calculated, in a supercell of 72 atoms whose images lie 9.9 Å apart. There, at one mean-value k-point, away from Γ, VASP relaxed eleven defect structures with PBEsol, and then, with r²SCAN, the best at each charge that the defect held. A relaxation stops, often at its first step in the second functional, once it is predicted to gain under 4 meV more in the first or 8 meV in the second, and that gain is counted. One that runs out of steps may have up to 50 meV left. The size correction (after Kumagai and Oba) uses a static permittivity of 10.6 to 12.0 by axis.", "Only the nearest neighbours are listed, so longer bonds may be left out.", "The remaining notes are on the crystal's structure and ground state.", "The gap in r²SCAN is typically 20 to 30% too narrow, by our tests."], "caution": "Some of these results are doubtful; see the notes after them.", "values": {"host_band_gap_eV": 2.16, "stable_charges": [1, 0], "transition_levels": [{"charges": "+1/0", "above_valence_band_eV": 2.15, "below_conduction_band_eV": 0.02, "kind": "shallow donor"}], "formation_energy_with_fermi_level_at_valence_band_top_eV": {"+1": -1.35, "0": 0.79}, "formation_energy_with_fermi_level_in_mid_gap_eV": -0.27, "growth_for_these_energies": {"chemical_potentials_from_elements_at_0_K_eV": {"Sn": 0.0, "In": 0.0}, "in_equilibrium_with": ["the phases into which the crystal would decompose, in its place", "elemental In", "elemental Sn", "solid InN from the Materials Project"]}}, "structure": {"cell": {"a": 9.919, "b": 5.72, "c": 5.335}, "sites": [["In", "4a", 0, 0.1751, 0], ["Ga", "8b", 0.1705, 0.3366, 0.4968], ["N", "4a", 0, 0.1926, 0.5935], ["N", "8b", 0.1804, 0.3467, 0.1304]], "relaxed_in": "r²SCAN", "starting_structure": "a calculated one from the Materials Project"}, "ground_state": {"method": "r²SCAN", "program": "our DFT code", "energy_above_hull_meV_per_atom": 12, "magnetic_order": "none"}, "notes_on_the_results": {"notes": ["Aligned by the mean electrostatic potential, HSE06's valence-band top lies 0.53 eV below r²SCAN's, and its conduction-band bottom 0.23 eV above r²SCAN's, whose gap is 1.40 eV with the supercell's settings. Unless it is said below, a deep level stays put while those edges move, so its depth changes by that edge's shift.", "The level (+1/0) is shallow: no deeper state of its electron was found by a search that began in PBEsol, and a hydrogen-like model with a calculated band mass of 0.15 free-electron masses binds it by roughly 0.016 eV.", "At a charge of +1, it has 4 N at 2.09 Å, where In had 4 N at 2.16 Å.", "By these energies the crystal can't form from N₂ at 1000 K and 1 bar (−1.03 eV for N), so, of the growths that its competing phases allow, the one that needs the least of that gas is taken, whether or not it is the best. These energies put the crystal 12 meV per atom above its competing phases of other formulas, which is within the functional's error, so it is taken as level with them, which narrows the chemical potentials' range or fixes them.", "At a charge of −1 the extra electrons spread widely from each of the search's usual starting structures that settled in PBEsol, whose conduction band lies too low. So four distorted starting structures were relaxed again at a k-point where that band lies 0.89 eV higher. The lowest structure that kept those electrons localised was relaxed in r²SCAN at the usual k-point, and kept them there too.", "With the Fermi level at the valence-band top, the formation energy is 4.92 eV at a charge of −1. By these runs that charge is never stable, and in a larger cell the defect may not keep it.", "With the Fermi level less than 1.35 eV above the valence-band top its energy is below zero, so it would form until it had pushed the Fermi level back."]}, "run_times": {"this_property": ["Our DFT code, r²SCAN single point (12 atoms, 72 k-points): 5 s on 4 vCPUs (Intel Xeon 6975P-C).", "Our DFT code, HSE06 single point (12 atoms, 90 k-points): 46 s on 16 vCPUs (AMD EPYC).", "Our DFT code, r²SCAN single point with band energies (12 atoms, 150 k-points, bands at 4 k-points): 10 s on 4 vCPUs (AMD EPYC 9R45).", "Our DFT code, r²SCAN DFPT Γ-point phonons, permittivity and Born charges with their ground state (12 atoms, 144 k-points, 576-point k-mesh for the density and further k-points of its own for the field's response): 6.2 min on 4 vCPUs (AMD EPYC).", "pydefect, finite-size charge corrections, 11 runs: 2 to 4 s each on 4 vCPUs (AMD EPYC), summing to 35 s.", "Its runs, timed or not, include those on the perfect crystal, and any on an element, but not those behind its hull of competing phases."]}}